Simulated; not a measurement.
{"formula": "La8IrPd2", "space_group": "C2/m", "property": "plasma frequency and Fermi velocity", "method": {"name": "r²SCAN", "program": "The DFT code and BoltzTraP2 26.3.1", "known_error": "In our tests on 28 metals, its plasma frequencies missed the measured ones by 13% in the median and were mostly too high, most of all in the magnets Fe and FeSn, at 1.7 and 2.6 times the measured."}, "notes": ["BoltzTraP2 interpolated the bands from 3597 irreducible k-points. The sums over the Fermi surface are at 300 K, without spin–orbit coupling. The plasma frequency is Drude's, unscreened. All electrons are taken to have one mean free path λ, which isn't calculated. Correlations that make electrons heavier are left out.", "These are the figures of the magnetic order that is given, and can change much with that order."], "caution": "The crystal's structure or ground state is in some doubt; see the notes after the results.", "structure": {"cell": {"a": 19.152, "b": 4.059, "c": 9.334, "beta": 94.17}, "sites": [["La", "4i", 0.0943, 0, 0.5348], ["La", "4i", 0.1538, 0, 0.9769], ["La", "4i", 0.277, 0, 0.6653], ["La", "4i", 0.4895, 0, 0.7909], ["Ir", "2a", 0, 0, 0], ["Pd", "4i", 0.3313, 0, 0.2607]], "relaxed_in": "r²SCAN", "starting_structure": "a calculated one from the Alexandria database"}, "values": {"plasma_frequency_eV": 2.16, "rms_fermi_velocity_1e5_m_per_s": 2.58, "resistivity_times_mean_free_path_1e-16_ohm_m2": 29.1, "lowest_plasma_frequency_eV": 2.04, "highest_plasma_frequency_eV": 2.23, "resistivity_times_mean_free_path_along_best_axis_1e-16_ohm_m2": 27.0, "resistivity_times_mean_free_path_along_worst_axis_1e-16_ohm_m2": 32.2, "spin_polarisation_of_current_percent": 9}, "ground_state": {"method": "r²SCAN", "program": "dft", "energy_above_hull_meV_per_atom": 35, "magnetic_order": "ferromagnetic", "kind_of_order_is_decided_in_this_method": false}, "notes_on_the_results": {"notes": ["The plasma frequency is 2.23 eV along b, 2.19 at 4° from [10−1] and 2.04 at 21° from the normal to the ab plane, with a root mean square of 2.16.", "The resistivity times λ is 27.0 × 10⁻¹⁶ Ω m² along b, 28.6 at 15° from a and 32.2 at 15° from the normal to the ab plane, with a harmonic mean of 29.1.", "The mean plasma frequency is 1.59 eV for the majority spin and 1.46 eV for the minority spin, which add in squares. In these sums the two spins have 0.47 and 0.41 states per eV and atom, with root-mean-square velocities of 2.61 and 2.54 × 10⁵ m/s. With one relaxation time, the current's spin polarisation is 9%, in favour of the majority spin.", "The remaining notes are on the crystal's structure and ground state.", "The magnetic order is undecided, since the lowest states are too close to rank with confidence. DFT often gives a metal weak moments that the real one lacks, so this one's may not be real."]}, "run_times": {"this_property": ["r²SCAN single point with band energies, 16 runs (11 atoms, 240 k-points, spin-polarised): from 80 s (bands at 69 k-points) to 2.3 min (bands at 599 k-points) on 16 vCPUs (AMD EPYC), summing to 30 min.", "BoltzTraP2, band interpolation and Boltzmann transport, 4 runs (11 atoms): from 4 s (17 bands, 69 irreducible k-points) to 13 s (18 bands, 1,278 irreducible k-points) on 4 vCPUs (AMD EPYC), summing to 27 s.", "BoltzTraP2, band interpolation and Boltzmann transport (11 atoms, 18 bands, 3,597 irreducible k-points): 37 s on 32 vCPUs (Intel Xeon).", "Together these used 8.3 vCPU-hours."]}}